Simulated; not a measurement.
{"formula": "La3CoWO6S3", "space_group": "P6_3/m", "property": "point defect", "of": {"defect": "interstitial H"}, "method": {"name": "r²SCAN supercell at one k-point, searched from several starting structures in PBEsol, corrected for its size, and set against HSE06's band edges", "program": "VASP 6.6.1, with our DFT code for the band edges and the permittivity, and pydefect 0.10.1 for the correction", "known_error": "Hydrogen's levels were 0.07 eV from measured ones on average in eight semiconductors; formation energies were 0.5 eV off for Schottky and Frenkel pairs, nearly all in halides, and a like calculation of neutral oxygen vacancies was 0.8 eV off."}, "notes": ["Charges from +1 to −1 were calculated, in a supercell of 84 atoms whose images lie 10.9 Å apart. There, at one mean-value k-point, away from Γ, VASP relaxed twelve defect structures with PBEsol, and then, with r²SCAN, the best at each charge that the defect held. A relaxation stops, often at its first step in the second functional, once it is predicted to gain under 4 meV more in the first or 8 meV in the second, and that gain is counted. One that runs out of steps may have up to 50 meV left. The size correction (after Kumagai and Oba) uses a static permittivity of 22 to 25 by axis.", "H₂ is taken as no richer than at 1000 K and 1 bar, and all else is at 0 K. Steam and hydrogen's other gaseous compounds are counted only as solids at 0 K, so in a crystal that hydrogen reduces easily the true formation energy is higher.", "The remaining notes are on the crystal's structure and ground state.", "The gap in r²SCAN is typically 20 to 30% too narrow, by our tests."], "caution": "Some of these results are doubtful; see the notes after them.", "values": {"host_band_gap_eV": 1.98, "stable_charges": [1, -1], "further_charges_may_be_stable": true, "transition_levels": [{"charges": "+1/-1", "above_valence_band_eV": 1.43, "below_conduction_band_eV": 0.55}], "formation_energy_with_fermi_level_at_valence_band_top_eV": {"+1": 0.35, "-1": 3.21}, "formation_energy_with_fermi_level_in_mid_gap_eV": 1.34, "growth_for_these_energies": {"favours_the_defect": "most", "chemical_potentials_from_elements_at_0_K_eV": {"H": -0.71}, "in_equilibrium_with": ["H₂ gas at 1000 K and 1 bar"]}}, "structure": {"cell": {"a": 9.385, "c": 5.539}, "sites": [["La", "6h", 0.4055, 0.09, 0.25], ["Co", "2b", 0, 0, 0], ["W", "2c", "1/3", "2/3", 0.25], ["O", "12i", 0.1626, 0.5265, 0.0259], ["S", "6h", 0.0441, 0.8318, 0.25]], "relaxed_in": "r²SCAN", "starting_structure": "a calculated one from the Alexandria database"}, "ground_state": {"method": "r²SCAN", "program": "our DFT code", "energy_above_hull_meV_per_atom": 0, "magnetic_order": "none"}, "notes_on_the_results": {"notes": ["Aligned by the mean electrostatic potential, HSE06's valence-band top lies 0.27 eV below r²SCAN's, and its conduction-band bottom 0.44 eV above r²SCAN's, whose gap is 1.26 eV with the supercell's settings. These values leave out spin–orbit coupling, which hardly changes the ground state's gap. Unless it is said below, a deep level stays put while those edges move, so its depth changes by that edge's shift.", "The level (+1/−1) takes more than one electron at once, but there the charge 0 lies 0.07 eV higher with its electron self-trapped (and its self-interaction taken out), so near that a negative U isn't shown.", "At a charge of +1, it has 1 O at 1.01 Å. At a charge of −1, it has 1 W at 1.74 Å.", "The following capture's numbers are only for information, and aren't settled, since the energy of one of its two charges isn't. At a charge of 0 the defect can capture a hole from the valence-band top, which frees 1.50 eV. The atoms then move, by 1.5 amu^½ Å in mass-weighted distance, and give 0.31 eV to phonons, so the emission peaks at 1.19 eV. Of that relaxation, 0.15 eV is the correction for the cell's size, mostly for the ions' polarisation beyond it. The motion and its forces are only those within the cell. By the forces that set off that motion, the phonons' mean energy is 44 meV, and so the Huang–Rhys factor is 7.2. That makes the band 0.28 eV wide at half its height in the cold, and 0.33 eV at 300 K. The two states' parabolas cross 1.1 eV up, which is the classical barrier to capture without light. Any error in HSE06's gap passes into these energies. This capture is at the level (+1/0), 1.50 eV above the valence-band top and 0.48 eV below the conduction-band bottom. That isn't among the levels above, since the state at a charge of 0 misses being stable by 0.07 eV where it comes nearest. In that state the electron traps itself. 39% of its orbital is on one Co, with 23% in all on two more Co nearby. The first Co's 6 bonds to S, of 2.26 to 2.33 Å, change by between −0.01 and +0.08 Å.", "These numbers aren't settled, and are only for information. With the Fermi level at the valence-band top, the formation energy came out at 1.85 eV at a charge of 0.", "Only its likeliest places were calculated, so a lower one may have been missed. Only the nearest neighbours are listed, so longer bonds may be left out. The host's Co may turn high-spin beside a defect, which wasn't sought, so lower states may have been missed. HSE06 may make the gap of a non-magnetic compound of Co far too wide, as it does pyrite's by over 1 eV, so levels may lie nearer one edge or both than is given. The edges' error also passes into the formation energies of charged states, and of those with a shallow or localised carrier."]}, "run_times": {"this_property": ["Our DFT code, HSE06 single point with band energies (28 atoms, 45 k-points, bands at 3 k-points): 6.4 min on 16 vCPUs (AMD EPYC).", "Our DFT code, r²SCAN single point with band energies (28 atoms, 54 k-points, bands at 4 k-points): 25 s on 4 vCPUs (AMD EPYC).", "Our DFT code, r²SCAN DFPT Γ-point phonons, permittivity and Born charges with their ground state (28 atoms, 96 k-points, further k-points of its own for the field's response): 2.5 min on 16 vCPUs (AMD EPYC).", "pydefect, finite-size charge corrections, 19 runs: 2 to 4 s each on 4 vCPUs, summing to 47 s.", "Its runs, timed or not, include those on the perfect crystal, and any on an element, but not those behind its hull of competing phases."]}}